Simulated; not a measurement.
{"formula": "LaPt3Al2", "space_group": "Cmcm", "property": "plasma frequency and Fermi velocity", "method": {"name": "r²SCAN", "program": "The DFT code and BoltzTraP2 26.3.1", "known_error": "In our tests on 28 metals, its plasma frequencies missed the measured ones by 13% in the median and were mostly too high, most of all in the magnets Fe and FeSn, at 1.7 and 2.6 times the measured."}, "notes": ["BoltzTraP2 interpolated the bands from 1053 irreducible k-points. The sums over the Fermi surface are at 300 K, without spin–orbit coupling. The plasma frequency is Drude's, unscreened. All electrons are taken to have one mean free path λ, which isn't calculated. Correlations that make electrons heavier are left out."], "caution": "The crystal's structure or ground state is in some doubt; see the notes after the results.", "structure": {"cell": {"a": 10.212, "b": 8.182, "c": 5.424}, "sites": [["La", "4c", 0, 0.1812, 0.25], ["Pt", "4c", 0, 0.5461, 0.25], ["Pt", "8g", 0.1781, 0.7932, 0.25], ["Al", "8e", 0.2897, 0, 0]], "relaxed_in": "r²SCAN", "starting_structure": "a calculated one from the Alexandria database"}, "values": {"plasma_frequency_eV": 3.61, "rms_fermi_velocity_1e5_m_per_s": 4.27, "resistivity_times_mean_free_path_1e-16_ohm_m2": 17.5, "lowest_plasma_frequency_eV": 3.05, "highest_plasma_frequency_eV": 3.95, "resistivity_times_mean_free_path_along_best_axis_1e-16_ohm_m2": 15.1, "resistivity_times_mean_free_path_along_worst_axis_1e-16_ohm_m2": 23.7}, "ground_state": {"method": "r²SCAN", "program": "dft", "energy_above_hull_meV_per_atom": 31, "magnetic_order": "none"}, "notes_on_the_results": {"notes": ["The plasma frequency is 3.95 eV along b, 3.78 along c and 3.05 along a, with a root mean square of 3.61. On their own k-mesh, these sums have 0.52 states per eV and atom at the Fermi level.", "The resistivity times λ is 15.1 × 10⁻¹⁶ Ω m² along b, 15.9 along c and 23.7 along a, with a harmonic mean of 17.5.", "The remaining notes are on the crystal's structure and ground state.", "Another structure of this formula, one from the Materials Project in space group P6/mmm, lies 31 meV per atom below the crystal."]}, "run_times": {"this_property": ["r²SCAN single point with band energies, 7 runs (12 atoms, 192 k-points): from 12 s (bands at 64 k-points) to 45 s (bands at 320 k-points) on 16 vCPUs, summing to 3.5 min.", "BoltzTraP2, band interpolation and Boltzmann transport, 4 runs (12 atoms): from 3 s (5 bands, 64 irreducible k-points) to 9 s (6 bands, 1,053 irreducible k-points) on 4 vCPUs (AMD EPYC), summing to 21 s.", "Together these used 57 vCPU-minutes."]}}